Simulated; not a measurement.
{"formula": "SrZn2As2", "space_group": "P-3m1", "property": "point defect", "of": {"defect": "Li on Zn's site"}, "method": {"name": "HSE06 supercell at one k-point, with the atoms held where r²SCAN left them after a search in PBEsol, and corrected for its size", "program": "VASP 6.6.1, with our DFT code for the band gap and the permittivities, and pydefect 0.10.1 for the correction", "known_error": "Only two deep acceptors' levels were checked, which were 0.06 and 0.13 eV deeper than measured."}, "notes": ["Charges from +1 to −1 were calculated, in a supercell of 50 atoms whose images lie 10.3 Å apart. There, at one mean-value k-point, away from Γ, VASP relaxed eight defect structures with PBEsol, and then, with r²SCAN, the best at each charge that the defect held. A relaxation stops, often at its first step in the second functional, once it is predicted to gain under 4 meV more in the first or 8 meV in the second, and that gain is counted. One that runs out of steps may have up to 50 meV left. The size correction (after Kumagai and Oba) uses a static permittivity of 17 to 20 by axis.", "Only the nearest neighbours are listed, so longer bonds may be left out.", "A shallow level's depth isn't the hybrid's own, since the model takes its mass and permittivity from the study in r²SCAN."], "caution": "Some of these results are doubtful; see the notes after them.", "structure": {"cell": {"a": 4.214, "c": 7.271}, "sites": [["Sr", "1a", 0, 0, 0], ["Zn", "2d", "1/3", "2/3", 0.3713], ["As", "2d", "1/3", "2/3", 0.7278]], "relaxed_in": "r²SCAN", "starting_structure": "a calculated one from the Materials Project"}, "values": {"host_band_gap_eV": 1.14, "stable_charges": [0, -1], "transition_levels": [{"charges": "0/-1", "above_valence_band_eV": 0.01, "below_conduction_band_eV": 1.13, "kind": "shallow acceptor"}]}, "ground_state": {"method": "r²SCAN", "program": "our DFT code", "energy_above_hull_meV_per_atom": 0, "magnetic_order": "none"}, "notes_on_the_results": {"notes": ["VASP then ran HSE06 on two of the defect's structures and on the perfect cell, with the atoms held. Those are the states that were stable in r²SCAN or might become so, and the hybrid hasn't tested any other charge. The valence-band top is the perfect cell's highest level, moved by r²SCAN's step from its k-point to the true top, and the gap of 1.1 eV is HSE06's by our DFT code.", "As the Fermi level rises through the gap, the defect's charge goes from 0 to −1. (0/−1) is shallow: no deeper state of its hole was found, and a hydrogen-like model with a calculated band mass of 0.37 free-electron masses binds it by roughly 0.015 eV. No positive state was found to be stable in the gap.", "Counting from the valence-band top, the study from r²SCAN's energies, in the same gap, has (0/−1) shallow, about 0.015 eV from the valence-band top by a hydrogen-like model.", "At a charge of −1, it has 4 As at 2.60 Å and 3 Zn at 2.93 to 2.96 Å, where Zn had 4 As at 2.54 to 2.59 Å and 3 Zn at 3.07 Å.", "In HSE06 some of the charge is in a band at a charge of 0, so that state is left out.", "These further numbers aren't settled. A state at a charge of 0 isn't counted, since some of the charge is in a band. If it is counted, then by HSE06's own states, at 0 and −1, (0/−1) lies 0.18 eV inside the valence band. The energy of so spread a hole depends on the cell. At its one k-point, the perfect crystal's highest filled level lies 0.44 eV below the valence-band top, and the hole gains up to 0.12 eV by exchange with itself.", "The remaining notes are on the crystal's structure and ground state.", "Learned potentials relaxed some other structures of this formula and put them higher, and DFT didn't calculate them, so one may still be lower.", "At its size, the gap in r²SCAN is typically 20 to 40% too narrow, by our tests, and can be under half the real one."]}, "run_times": {"this_property": ["Our DFT code, r²SCAN single point (5 atoms, 144 k-points): 5 s on 4 vCPUs (Intel Xeon 6975P-C).", "Our DFT code, HSE06 single point with band energies (5 atoms, 196 k-points, bands at 2 k-points): 94 s on 16 vCPUs (AMD EPYC 7R43).", "Our DFT code, r²SCAN single point with band energies (5 atoms, 196 k-points, bands at 4 k-points): 3 s on 4 vCPUs (Intel Xeon 6975P-C).", "Our DFT code, r²SCAN DFPT Γ-point phonons, permittivity and Born charges with their ground state (5 atoms, 375 k-points, further k-points of its own for the field's response): 43 s on 16 vCPUs (AMD EPYC).", "pydefect, finite-size charge corrections, 8 runs: 2 to 4 s each on 4 vCPUs (AMD EPYC), summing to 29 s.", "Its runs, timed or not, include those on the perfect crystal, and the semilocal search for the defect's structures."]}}